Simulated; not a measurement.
{"title": "Diffusion of Ca through orthorhombic MoN, by Mo vacancies", "series": ["Ca in conducting nitrides, on a metal's site", "Guests in orthorhombic MoN, on the Mo site"], "method": "Plane-wave PAW DFT in our DFT code, in a neutral periodic cell of the ideal crystal, of fixed size, at 0 K, with no zero-point energy or spin–orbit coupling. The learned potential PET-OMat-S 1.0 proposed starting structures, and gives none of the values. r²SCAN relaxed them with quicker settings: a 2×2×2 k-mesh, a smearing of 0.2 eV, coarser grids, larger cores for a host's late metals, and plane waves that fade out around 390 eV. r²SCAN's energies are single points at those structures, on a 7×7×6 mesh (interpolated from a coarser one) with that cutoff at 510 eV and a search for lower electronic and magnetic states, and are extrapolated from a smearing of 0.1 eV to none. PBEsol, RPBE and optB86b-vdW gave single points on the coarse mesh, with spin only where r²SCAN has moments and with those structures stretched to each one's own lattice, and take r²SCAN's correction for the mesh.", "search": "The potential found 19 forms and tried 94 paths between them. r²SCAN then made 19 relaxations, screened the saddles that could matter by single points, and made 10 climbing-image elastic bands, from bent starts. No saddle's vibrations were calculated. The search allows one vacancy, within 4.8 Å of the guest, and at most one host atom on a wrong site, so it leaves out clusters of vacancies. This is diffusion through the perfect lattice, while in a real film grain boundaries are often much faster.", "definitions": "The migration barrier is the highest saddle of the lowest path found on which the guest can travel without end, over the defect's lowest form. The pair has to travel as a whole, so the vacancy must also get round the guest, or leave it and come back. A binding energy is positive where the two attract. The activation energies are the highest saddle over the lone guest on its site, with and without the cost of making the vacancy, and hold at low temperature while few guests are paired. But where a vacancy costs less than the binding energy, most guests on these sites are paired in equilibrium, so the one with equilibrium vacancies counts from the pair, and equals the migration barrier. Clusters aren't allowed for. A guest that prefers another sort of site has to pay that difference too. A removed host atom goes to a reservoir at either of two limits. Each is where the host meets that pure element (body-centred cubic Mo; N₂ gas) or, if that comes first, where the other element's vacancies cost nothing. Each method has its own limits, which are named as in r²SCAN. These are outer bounds, which ignore antisites, the host's other compounds and any that the guest would form. A relaxation volume is by how much the defect would swell the crystal at a fixed shape (which the bulk modulus also assumes), and directions are on the conventional cell's three axes.", "known_errors": "Against measurements, the main method's activation energies with equilibrium vacancies, taken at a pure element's chemical potential or midway between the two and not at these records' narrower limits, were 51% off on average (2.25 eV, and at worst 101% too high, for Mo in MoSi₂) for 10 cases in TiC, ZrC, NbC, NiAl, MoSi₂, TiSi₂, CoSi₂ and TiN, and 9 were too high. That misses our mark for the values. The other functionals erred alike. The cell's size and the search's limits explain a part. The rest, which wasn't tested, is probably that real samples are off stoichiometry, and diffuse by clusters of defects or along boundaries. So diffusion in a real film may be many decades faster. The barrier wasn't checked apart from the other terms. In tests, a final mesh 1.6 times as dense moved 9 barriers by 0.01 eV on average (0.4% of their size, and 0.03 eV at most), and 21 vacancies' formation energies by 0.03 eV on average (1.4% of their size, and 0.13 eV at most). Cells of twice the size moved 14 barriers by 0.09 eV on average (3.0% of their size, and 0.39 eV at most), and 12 vacancies' formation energies by 0.07 eV on average (2.3% of their size, and 0.29 eV at most). VASP in our DFT code's place moved 7 barriers by 0.01 eV on average (0.3% of their size, and 0.02 eV at most), and 4 vacancies' formation energies by 0.01 eV on average (0.3% of their size, and 0.02 eV at most). The search can miss a lower path or form. Of 53 routes that a test searched again, twice as hard and with other potentials, 4 ended with a saddle or a resting form over 0.1 eV lower, and 2 with one that much higher, by up to 23% of the barrier. Binding energies are less sure in proportion. The denser mesh moved 7 of them by 0.03 eV on average (9% of their size, and 0.06 eV at most), and the larger cells moved 10 by 0.04 eV (10%, and 0.14 eV at most).", "doubts": ["Some of these results are doubtful; see the notes after them."], "host": {"name": "orthorhombic MoN", "structure": "MnP type, a distortion of the NiAs stacking, as a model of the hexagonal δ phase, which is unstable at 0 K in r²SCAN", "space_group": "Pnma (62)", "r²SCAN lattice constants, Å": [5.619, 2.854, 5.016], "r²SCAN bulk modulus, GPa": 355, "supercell": "96 sites, at least 10.24 Å from their images", "formation energy, eV per atom": {"r²SCAN": -0.51, "PBEsol": -0.61, "RPBE": -0.22, "optB86b-vdW": -0.59}, "r²SCAN mean Bader charges, e": {"Mo": 1.48, "N": -1.48}, "r²SCAN chemical potentials, in eV from the pure elements'": {"Mo-rich": {"Mo": 0.0, "N": -1.03}, "N-rich": {"Mo": -1.03, "N": 0.0}}}, "values": {"migration barrier, eV": {"r²SCAN": 3.2, "PBEsol": 3.3, "RPBE": 3.09, "optB86b-vdW": 3.21}, "vacancy's formation energy, eV": {"against pure Mo": {"r²SCAN": 1.04, "PBEsol": 1.07, "RPBE": 0.53, "optB86b-vdW": 1.07}, "Mo-rich": {"r²SCAN": 1.04, "PBEsol": 1.07, "RPBE": 0.53, "optB86b-vdW": 1.07}, "N-rich": {"r²SCAN": 0.01, "PBEsol": 0.0, "RPBE": 0.09, "optB86b-vdW": 0.0}}, "activation energy with equilibrium vacancies, eV": {"Mo-rich": {"r²SCAN": 3.48, "PBEsol": 3.86, "RPBE": 3.09, "optB86b-vdW": 3.74}, "N-rich": {"r²SCAN": 3.2, "PBEsol": 3.3, "RPBE": 3.09, "optB86b-vdW": 3.21}}, "binding energy of the lowest pair, eV": {"r²SCAN": 0.76, "PBEsol": 0.51, "RPBE": 0.67, "optB86b-vdW": 0.55}, "activation energy at a fixed concentration of vacancies, eV": {"r²SCAN": 2.44, "PBEsol": 2.79, "RPBE": 2.42, "optB86b-vdW": 2.67}, "r²SCAN binding energy of a pair 4.01 Å apart, partly with the quicker settings, eV": -0.01, "the path's highest hop that moves the guest": {"in which": "the guest moves 2.19 Å", "its top over the lowest pair, eV": {"r²SCAN": 0.65, "PBEsol": 0.77, "RPBE": 0.64, "optB86b-vdW": 0.73}}, "directions": "That barrier is for travel along [0 1 0] or any equivalent. A vacancy that goes further than 4.8 Å from the guest wasn't tried, and might open more directions at that barrier.", "migration barrier within the (1 0 0) plane or any equivalent (an upper bound), eV": {"r²SCAN": 3.35, "PBEsol": 3.61, "RPBE": 3.19, "optB86b-vdW": 3.43}, "migration barrier in all three dimensions (an upper bound), eV": {"r²SCAN": 3.64, "PBEsol": 3.77, "RPBE": 3.44, "optB86b-vdW": 3.66}, "agreement": "r²SCAN, PBEsol, RPBE and optB86b-vdW put the migration barrier from 3.09 to 3.30 eV, a spread of 7% of r²SCAN's value."}, "rates": {"about": "Each is log₁₀ of a rate in s⁻¹, as ν exp(−E/kT) with that functional's energy. ν is 7.1 THz, the frequency in a sine-shaped well of the limiting hop's r²SCAN height, length and mass. That leaves out the entropy and the number of equivalent hops, which can add two or more decades, and an error of 0.1 eV is 0.75 decades at 400 °C.", "one pair's passages over the highest saddle": {"100 °C": {"r²SCAN": -30.3, "PBEsol": -31.8, "RPBE": -28.9, "optB86b-vdW": -30.6}, "400 °C": {"r²SCAN": -11.1, "PBEsol": -11.9, "RPBE": -10.3, "optB86b-vdW": -11.2}, "800 °C": {"r²SCAN": -2.2, "PBEsol": -2.7, "RPBE": -1.7, "optB86b-vdW": -2.2}}}, "the lowest form, in r²SCAN": {"form": "The guest is on a site of Mo, 0.23 Å from its centre. Empty site: Mo (2.4 Å from the guest).", "guest's nearest atoms' distances, Å": {"N": [2.23, 2.25, 2.27, 2.3, 2.4, 2.46], "Mo": [2.83, 2.84, 2.84, 2.88]}, "guest's Bader charge, e": 1.37, "guest's Bader volume, Å³": 9.9, "guest's moment, μB": 0.0, "relaxation volume, Å³": 1.2, "atoms around the guest (x y z from it, Å)": "N -1.64 -1.42 0.51; N 1.69 0.28 1.45; N 1.40 -1.33 -1.19; N -1.50 1.63 0.60; N 1.37 1.60 -1.15; N -1.36 0.17 -2.04; Mo 0.05 1.75 2.23; Mo 2.80 0.17 -0.44; Mo -2.80 0.19 -0.45; Mo 0.01 -2.87 -0.23; Mo 0.01 3.06 -0.15; Mo 0.04 -1.32 -2.93; N 1.47 -2.66 1.32; N -1.30 0.21 3.04; Mo 0.04 1.63 -2.95"}, "the highest saddle, in r²SCAN": {"on a hop in which": "an atom of Mo moves 1.79 Å", "that atom's nearest atoms' distances, Å": {"N": [1.94, 1.96, 1.96, 2.4], "Mo": [2.5]}, "guest's nearest atoms' distances, Å": {"N": [2.25, 2.27, 2.29, 2.3, 2.34, 2.37], "Mo": [2.81, 2.82, 2.87]}, "guest's Bader charge, e": 1.35, "guest's Bader volume, Å³": 9.9, "guest's moment, μB": 0.02, "relaxation volume, Å³": 5.0, "atoms around the guest (x y z from it, Å)": "N -1.56 -1.49 0.64; N 1.41 -1.42 -1.07; N -1.58 1.54 0.60; N 1.38 1.49 -1.09; N 1.85 0.07 1.44; N -1.38 0.04 -1.93; Mo 0.47 0.58 2.71; Mo -2.80 0.01 -0.35; Mo 2.84 0.08 -0.39; Mo 0.01 -2.94 -0.07; Mo 0.02 3.02 -0.08; Mo 0.04 -1.33 -2.87; Mo 0.03 1.41 -2.84; N -1.34 0.01 3.19; N 1.49 -2.78 1.43; N 1.42 2.81 1.47"}, "path": {"about": "Energies here are r²SCAN's with the quicker settings, over form A, which is the lowest with the final ones. These hops can be repeated without end, and each round advances the guest by 1.43 Å along [0 1 0] on average.", "forms": {"A": {"energy, eV": 0.0, "form": "The guest is on a site of Mo, 0.23 Å from its centre. Empty site: Mo (2.4 Å from the guest)."}, "B": {"energy, eV": 2.73, "form": "The guest is on a site of Mo, 0.12 Å from its centre. Empty or shared sites: Mo (2.6 Å from the guest), Mo (2.6 Å from the guest). An atom of Mo (2.9 Å from the guest) lies off the sites, 1.93 Å from an atom of N."}}, "hops": [{"from": "A", "to": "B", "in which": "an atom of Mo moves 1.79 Å", "top, eV": 3.21}, {"from": "B", "to": "A", "in which": "an atom of Mo moves 1.79 Å", "top, eV": 3.21}, {"from": "A", "to": "A", "in which": "the guest moves 2.19 Å", "top, eV": 0.67}]}, "notes_on_the_results": {"doubts": ["With the quicker settings the perfect supercell distorts by itself, and gains 0.07 eV. Its defects may distort it differently, so their energies are uncertain by about that much.", "The final run for the highest saddle fell 0.05 eV into another electronic or magnetic state, and the atoms weren't relaxed again.", "The final run for another saddle fell 0.19 eV into another electronic or magnetic state, and the atoms weren't relaxed again."]}, "run_times": ["r²SCAN relaxation of the perfect supercell, in our DFT code (96 atoms): 48 s on 16 vCPUs (AMD EPYC).", "r²SCAN single points at the full cutoff, on the fine mesh with a search for lower electronic states, and on the coarse mesh, in our DFT code, 2 runs (95 to 96 atoms): 509 to 607 s each on 16 vCPUs (AMD EPYC).", "single points in PBEsol, RPBE, optB86b-vdW, in our DFT code, 2 runs (95 to 96 atoms): 63 to 98 s each on 8 vCPUs (AMD EPYC).", "relaxations of a reference crystal or molecule in each functional, in our DFT code, 8 runs (1 to 8 atoms): 6 to 66 s each on 8 vCPUs (AMD EPYC).", "a search for forms and paths with the learned potential PET-OMat-S 1.0, which only proposes structures (95 atoms): 823 s on 8 vCPUs (AMD EPYC).", "a stretch of the search for the lowest path, which is many r²SCAN relaxations and elastic bands, in our DFT code (95 atoms): 248 s on one H100.", "r²SCAN single points at the full cutoff, on the fine mesh with a search for lower electronic states, and on the coarse mesh, in our DFT code, 9 runs (95 to 96 atoms): 35 to 58 s each on one H100.", "single points in PBEsol, RPBE, optB86b-vdW, in our DFT code, 2 runs (95 to 96 atoms): 11 to 136 s each on one H100.", "a search for single sites' forms with the learned potential PET-OMat-S 1.0, which only proposes structures, 2 runs (95 to 96 atoms): 34 to 493 s each on 4 vCPUs (AMD EPYC, Intel Xeon).", "r²SCAN relaxations of one site, in our DFT code, 2 runs (95 to 96 atoms): 68 to 85 s each on 8 vCPUs (AMD EPYC, AMD EPYC 9755)."]}